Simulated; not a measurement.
{"formula": "CaV2(PO4)2", "space_group": "C2/c", "property": "relaxed structure and formation energy", "method": {"name": "r²SCAN+U (U = 1 eV on V)", "program": "dft", "known_error": "On oxides and halides with a U in our tests, it missed measured formation enthalpies by 0.03 eV per atom and volumes by 1% on average. Its competing phases and elements may have used any of our builds. Put on one zero, their energies agreed within 0.13 meV per atom in nine of ten, but about one magnetic run in fifty ended in another state."}, "notes": ["A learned potential took the relaxation's first steps, and DFT finished it. No distortion of lower symmetry was looked for, except any that an order of spins or orbitals brings, so the crystal may be unstable against one.", "The hull is built from a list of measured and predicted phases of these elements, in the same method. Most of those were relaxed by a learned potential and then loosely by DFT, which in a few left the potential's cell as it was.", "The energies of the metals with a U, and of O₂, F₂ and Cl₂, each have a shift that is fitted to measured formation enthalpies.", "A label such as V1 counts that element's sites, in the structure's order.", "The formation energy is relative to fcc Ca, V's fitted energy, black P (measured enthalpies usually start from red P or else from white P, which lies higher) and O₂'s fitted energy.", "In our tests on oxides, the gap in r²SCAN with a U missed measured ones by 0.5 eV on average, and was about as often too wide as too narrow.", "r²SCAN+U can choose the wrong magnetic order, or give one to a crystal that really has none."], "values": {"formation_energy_eV_per_atom": -2.688, "energy_above_hull_meV_per_atom": 36, "band_gap_eV": 1.93, "gap_is_direct": false, "least_direct_gap_eV": 2.27, "density_g_per_cm3": 3.45, "volume_Å3_per_atom": 12.28, "magnetic_order": "ferrimagnetic", "kind_of_order_is_decided_in_this_method": true, "net_moment_μB_per_formula_unit": 0.0, "dimensions_of_bonding": 3, "is_polar": false, "nearest_neighbours_Å": {"P–O": 1.52, "V–O": 2.08, "Ca–O": 2.29}, "neighbours": {"Ca": "7 O at 2.29 to 2.64 Å [1 more O at 3.19 Å]", "V1 and V2": "6 O (4 at 2.09 to 2.11 and 2 at 2.37 to 2.41 Å)", "V3": "6 O (5 at 2.08 to 2.28 and 1 at 2.70 Å) [2 more O at 3.09 to 3.11 Å]", "P1 and P2": "4 O at 1.52 to 1.56 Å", "O1": "1 P at 1.56 Å, 2 V at 2.17 and 2.37 Å and 1 Ca at 2.48 Å", "O2, O3 and O8": "1 P at 1.52 to 1.54 Å, 1 V at 2.08 to 2.11 Å and 1 Ca at 2.34 to 2.55 Å", "O4": "1 P at 1.56 Å and 3 V (1 at 2.28, 1 at 2.41 and 1 at 2.70 Å)", "O5": "1 P at 1.53 Å and 2 V at 2.08 and 2.09 Å", "O6": "1 P at 1.56 Å, 2 V at 2.10 Å and 1 Ca at 2.64 Å", "O7": "1 P at 1.52 Å and 2 Ca at 2.29 and 2.40 Å"}, "shortest_distances_of_other_pairs_Å": {"V–P": 2.96, "V–V": 3.22, "Ca–V": 3.52}, "lowest_mixture_of_other_formulas": [{"formula": "V2O(PO4)", "space_group": "I4_1/amd", "share_of_atoms": 0.462, "formation_energy_eV_per_atom": -2.524, "structure_is_from": "the Materials Project"}, {"formula": "CaV2O(PO4)2", "space_group": "Pnma", "share_of_atoms": 0.269, "formation_energy_eV_per_atom": -2.79, "structure_is_from": "the Materials Project"}, {"formula": "Ca3(PO4)2", "space_group": "R3", "share_of_atoms": 0.25, "formation_energy_eV_per_atom": -3.229, "structure_is_from": "the Materials Project"}, {"formula": "P", "share_of_atoms": 0.019}], "energy_above_that_mixture_meV_per_atom": 36}, "structure": {"cell": {"a": 16.74, "b": 4.966, "c": 17.178, "beta": 116.58}, "sites": [["Ca", "8f", 0.1544, 0.1565, 0.1497], ["V", "4c", 0.25, 0.25, 0], ["V", "4e", 0, 0.1909, 0.25], ["V", "8f", 0.0959, 0.2241, 0.4592], ["P", "8f", 0.0109, 0.2836, 0.6139], ["P", "8f", 0.2234, 0.2208, 0.3678], ["O", "8f", 0.0234, 0.4134, 0.1401], ["O", "8f", 0.0485, 0.1004, 0.6934], ["O", "8f", 0.0646, 0.2199, 0.5633], ["O", "8f", 0.0903, 0.2341, 0.946], ["O", "8f", 0.1269, 0.2364, 0.355], ["O", "8f", 0.2198, 0.0893, 0.5547], ["O", "8f", 0.2321, 0.3189, 0.2883], ["O", "8f", 0.2393, 0.4356, 0.1053]], "relaxed_in": "r²SCAN+U (U = 1 eV on V)", "before_relaxation": {"source": "a calculated one from the Materials Project", "space_group": "C2/c", "cell": {"a": 17.099, "b": 5.011, "c": 17.494, "beta": 116.9}, "sites": [["Ca", "8f", 0.1564, 0.1623, 0.1499], ["V", "4c", 0.25, 0.25, 0], ["V", "4e", 0, 0.1948, 0.25], ["V", "8f", 0.0957, 0.2295, 0.4619], ["P", "8f", 0.0125, 0.2818, 0.6135], ["P", "8f", 0.2206, 0.2248, 0.3675], ["O", "8f", 0.0241, 0.414, 0.1385], ["O", "8f", 0.046, 0.1004, 0.6924], ["O", "8f", 0.0698, 0.2169, 0.5681], ["O", "8f", 0.0872, 0.2358, 0.9504], ["O", "8f", 0.1259, 0.2401, 0.3567], ["O", "8f", 0.2211, 0.0892, 0.5549], ["O", "8f", 0.2273, 0.3258, 0.2881], ["O", "8f", 0.2428, 0.4378, 0.1072]]}}, "notes_on_the_results": {"notes": ["Through its 7 O, Ca shares edges with 3 V and 2 P, and corners with 2 Ca, 1 V and 3 P. Through its 6 O, V1 shares edges with 2 Ca and 2 V, and corners with 2 V (V–O–V 87°) and 6 P. Through its 6 O, V2 shares edges with 2 Ca and 2 V, and corners with 6 P. Through its 6 O, V3 shares edges with 1 Ca, 2 V and 1 P, and corners with 1 Ca, 3 V (V–O–V 87 to 171°) and 4 P. Through its 4 O, P1 shares edges with 1 Ca and 1 V, and corners with 1 Ca and 5 V. Through its 4 O, P2 shares an edge with 1 Ca, and corners with 2 Ca and 5 V.", "No other structure of this formula was found to lie lower.", "Its opposed V moments are equal, as in an antiferromagnet, and it counts as ferrimagnetic only because no symmetry relates their sites.", "Occupations of the d shells' natural orbitals, out of 1 for each spin, with U = 1 eV on V: V1, majority 0.99 × 2, 0.97, 0.15, 0.09 and minority 0.13, 0.08, 0.04, 0.03 × 2; V2, majority 0.99 × 2, 0.98, 0.13, 0.11 and minority 0.11, 0.09, 0.04, 0.03 × 2; V3, majority 0.99 × 2, 0.97, 0.15, 0.10 and minority 0.13, 0.08, 0.04 × 2, 0.03.", "The band gap runs from the top of the valence bands at the zone-boundary point k = (1, 0, 0) in the spin of the positive moments to the bottom of the conduction bands at Γ in the other. The least direct gap within one spin lies at Γ. Here k is in the reciprocal axes of the conventional cell."]}, "run_times": {"relaxation_and_ground_state": ["The learned potential PET-OMat, first guess at the structure, which DFT may not use (52 atoms): 8 s on 4 vCPUs (Intel Xeon).", "r²SCAN+U single point, 48 runs: from 9 s (52 atoms, 15 k-points, spin-polarised, light settings) to 2.1 min (104 atoms, 50 k-points, spin-polarised) on 16 vCPUs (AMD EPYC), summing to 21 min.", "r²SCAN+U single point, 2 runs (52 atoms, 15 k-points, spin-polarised, light settings): 4 s each on one H100 GPU.", "r²SCAN+U relaxation, 2 runs (52 atoms, 25 k-points, spin-polarised): 32 s (5 steps) and 58 s (6 steps) on 16 vCPUs (AMD EPYC).", "r²SCAN+U relaxation (104 atoms, 15 k-points, spin-polarised, 5 steps): 6 s on one H100 GPU.", "r²SCAN+U single point with band energies, 2 runs (52 atoms, 100 k-points, spin-polarised): 78 s (bands at 18 k-points) and 1.9 min (bands at 63 k-points) on 16 vCPUs (AMD EPYC).", "Together these used 7.0 vCPU-hours and 14 s of an H100."]}}